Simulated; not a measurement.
{"material": "amorphous SiO₂/largely crystalline HfO₂ with an oxide layer of 50% Li and 50% Sn, at 3.6×10¹⁴ cations/cm²", "family": "thinner and thicker dipole layers between amorphous silica and largely crystalline hafnia", "design": {"dopant": "Sn", "codopant": "Li", "share": 50, "cations": 4}, "added_cations_1e14_per_cm2": {"Li": 1.81, "Sn": 1.81}, "method": "Learned potentials made this structure. NEP89 quenched the two films, and PET-MAD relaxed them, and then, with every mass set to 25 u, melted the middle of the stack at 5000 K, held it at 3200 K for 4.5 ps, cooled it to 1400 K in 9 ps and then to 100 K, and relaxed it. r²SCAN at 500 eV (PAW, Γ point, dipole correction) then relaxed it for up to 12 steps, towards 0.12 eV/Å. Atoms tagged 0 stayed where the potentials put them, and those tagged 2 moved as one body. The undoped stacks' and crystalline oxides' values were calculated beforehand in the DFT code, with the same PAW files. A threshold shift is the vacuum step of a blank, which is the same stack with a layer of HfO₂, less this stack's. The blank's layer has as many cations as this one. What HSE06 adds to the blank is taken from a blank with eight. No cell was tested for whether bonds still join the silica to the hafnia.", "check_against_measurements": "At this dose the method failed its check. With La, Al and Y, mean shifts from the blank were 0.165 V off, where predicting no shift gives 0.166, though the three came out in the measured order. From the stack with no layer, which wasn't the check's zero, they were 0.05 V off. The measured values were interpolated or scaled from other doses, and the other elements and quantities are unchecked at this one. No measured shift was compared for Li. No measured shift was compared for Sn.", "limits": "There is no silicon channel, gate metal or fixed charge, and the layer was put at the interface by hand. The potentials have no explicit long-range electrostatics. PET-MAD's energies favour large dipoles more than r²SCAN's do, so it probably exaggerates differences between layers. The slab's free faces can set its gap. The melt's height is fixed by an assumed volume for each oxide, which the added thickness mostly repeats.", "note": "This is one small glass. Its step scatters from glass to glass by 0.6 to 1.2 V, depending on the layer, so only the mean of many is a prediction. A state's shares are as the DFT code divides it among the atoms, and another division would give other shares.", "zero_of_the_shifts": "The blank only adds HfO₂ to HfO₂, which should shift nothing, yet its vacuum step lies 0.21 ± 0.05 V from that of the stack with no layer, for an unknown cause. So the zero of these shifts is unsure by about that much, and those from the blank were mostly more negative than the measured ones.", "threshold_shift_of_all_cells_V": {"mean": -0.306, "standard_error": 0.077, "cells": 124, "mean_from_the_stack_with_no_layer": -0.094}, "r2SCAN": {"vacuum_step_hafnia_less_silica_eV": 0.231, "slab_gap_eV": 1.542, "highest_filled_state_shares": {"O": 0.95, "Si": 0.02, "Hf": 0.03, "Sn": 0.0, "Li": 0.0}, "lowest_empty_state_shares": {"O": 0.55, "Si": 0.03, "Hf": 0.04, "Sn": 0.38, "Li": 0.0}, "threshold_shift_V": -0.923, "largest_force_left_eV_per_angstrom": 0.228, "dopants": {"Li": {"effective_coordination_number": 2.39, "oxygen_bond_angstrom": 1.917, "share_of_its_oxygens_on_Si": 0.5, "share_of_its_oxygens_on_Hf": 0.5}, "Sn": {"effective_coordination_number": 4.63, "oxygen_bond_angstrom": 2.018, "share_of_its_oxygens_on_Si": 0.62, "share_of_its_oxygens_on_Hf": 0.38}}, "Si_O_Si_bridges": 41, "oxygens_on_one_Si": 13, "O_O_bonds": 0}, "structure_from_the_learned_potentials": {"cell_angstrom": [10.5, 10.5, 28.0], "elements": "O Si O O Si O O O O O O O Si Si O O Si Si O O Si O O O O O O Si Si O Si Si O Si Si Si O Si O O O Si Si O O O O O Si Si O O Si Si O O O O O O Si O O O O Si O O O O Si O O O O Hf O O Hf O O O O O O O Hf O O O O O O Hf O O O O Hf O O O Hf Hf O O Hf Hf O O O O O O O O Hf O Hf O Hf Hf O Hf O Hf O Hf O Hf Hf O Hf O O Hf O Hf Hf O O Hf O Hf Sn O O O Li O O Li Sn", "tags": "111010100010011100000100100111111011000101011111000100100001010010110010122222112211112221212122112212111122211111121222122221212111212122211211111111111", "positions_angstrom": [[2.102, 3.297, 10.143], [2.286, 7.637, 12.341], [0.952, 3.759, 12.455], [10.174, 3.996, 5.477], [4.011, 0.886, 10.94], [6.128, 1.006, 5.955], [4.427, 2.156, 9.813], [4.032, 7.667, 8.578], [0.287, 7.834, 7.793], [8.171, 8.088, 8.143], [9.178, 7.707, 18.871], [9.475, 1.37, 5.868], [5.433, 10.312, 6.849], [3.612, 3.637, 9.693], [9.908, 8.566, 10.106], [10.123, 9.778, 12.289], [9.619, 8.668, 8.543], [2.504, 10.096, 7.111], [2.319, 4.42, 5.856], [2.261, 8.677, 6.309], [0.765, 8.012, 6.249], [6.916, 7.201, 10.145], [1.303, 0.606, 6.738], [10.314, 9.224, 5.638], [8.556, 7.488, 12.142], [5.412, 8.695, 6.532], [7.575, 3.194, 5.779], [4.049, 3.634, 14.251], [2.192, 8.45, 15.354], [4.382, 4.865, 10.45], [6.954, 7.523, 11.74], [9.999, 0.893, 12.597], [10.184, 4.078, 10.06], [4.936, 7.294, 7.274], [4.561, 5.468, 11.973], [0.711, 3.198, 11.005], [6.409, 2.52, 8.081], [6.594, 1.3, 9.143], [6.242, 6.45, 7.721], [2.493, 0.789, 11.225], [8.523, 5.543, 8.701], [9.924, 8.27, 11.728], [10.264, 0.127, 6.522], [7.304, 1.158, 10.485], [4.012, 2.456, 16.906], [0.685, 7.354, 12.136], [3.261, 6.349, 12.379], [2.436, 8.508, 13.708], [9.132, 2.937, 6.186], [0.816, 5.0, 6.109], [6.099, 10.469, 8.332], [2.678, 8.294, 10.874], [6.217, 2.586, 6.456], [9.75, 4.507, 8.575], [2.79, 4.515, 14.741], [9.269, 3.171, 7.79], [0.504, 5.069, 7.707], [4.152, 6.164, 6.398], [0.719, 6.55, 5.545], [4.556, 9.953, 10.232], [3.755, 4.588, 6.628], [4.644, 4.119, 12.81], [2.544, 9.824, 8.703], [3.454, 4.271, 8.192], [1.17, 9.573, 16.098], [7.463, 6.754, 8.714], [5.007, 1.182, 12.153], [10.482, 1.692, 11.189], [3.888, 0.28, 6.708], [4.923, 3.544, 6.13], [3.516, 8.865, 9.636], [9.679, 10.195, 7.985], [4.037, 0.758, 18.765], [2.795, 2.428, 20.503], [0.07, 2.42, 20.697], [4.2, 7.669, 20.993], [2.828, 0.671, 22.454], [8.079, 0.671, 22.454], [10.362, 4.025, 16.965], [1.274, 7.137, 15.678], [0.063, 5.916, 20.702], [8.073, 4.17, 22.468], [3.941, 4.151, 18.891], [3.286, 2.217, 14.137], [6.718, 4.196, 18.61], [6.433, 5.991, 16.835], [9.446, 4.166, 20.993], [2.824, 4.168, 22.463], [0.389, 0.665, 22.512], [9.403, 5.965, 16.976], [2.787, 5.914, 20.506], [9.24, 0.676, 18.836], [8.037, 5.914, 20.507], [7.853, 5.962, 18.365], [8.046, 2.43, 20.507], [0.07, 9.414, 20.694], [6.715, 0.706, 18.658], [3.924, 5.863, 16.934], [1.537, 2.419, 22.085], [8.076, 7.667, 22.458], [1.357, 7.528, 18.384], [5.635, 7.674, 22.523], [5.134, 7.596, 17.21], [1.372, 3.067, 14.291], [6.557, 2.422, 16.868], [9.211, 4.111, 18.831], [4.2, 4.17, 20.992], [6.788, 2.422, 22.09], [5.316, 9.419, 20.701], [5.391, 3.867, 15.157], [1.407, 0.693, 18.476], [4.028, 7.572, 18.877], [6.708, 7.677, 18.643], [1.483, 4.308, 18.163], [6.37, 0.927, 14.641], [0.385, 7.668, 22.518], [5.22, 4.246, 17.197], [5.639, 0.67, 22.515], [9.451, 7.665, 20.99], [5.632, 4.17, 22.522], [7.772, 9.409, 18.386], [4.205, 0.672, 20.989], [2.824, 7.667, 22.46], [6.783, 5.919, 22.093], [5.321, 2.423, 20.7], [7.906, 2.419, 18.439], [5.313, 5.922, 20.707], [0.082, 0.635, 17.067], [2.794, 9.418, 20.504], [2.63, 5.986, 18.434], [10.435, 7.743, 17.059], [0.335, 1.325, 13.881], [1.536, 9.415, 22.085], [1.226, 2.329, 16.54], [8.046, 9.418, 20.506], [2.587, 2.37, 18.278], [0.382, 4.166, 22.519], [9.456, 0.666, 20.988], [6.786, 9.419, 22.087], [6.103, 9.437, 16.944], [10.462, 4.232, 15.082], [1.532, 5.914, 22.089], [9.202, 9.43, 16.91], [5.318, 0.807, 17.195], [7.34, 2.745, 14.849], [9.199, 2.301, 16.85], [3.632, 8.54, 16.102], [6.452, 8.962, 12.238], [1.074, 0.242, 10.378], [8.436, 1.176, 12.906], [5.916, 6.366, 12.251], [2.397, 9.428, 18.69], [6.652, 0.361, 12.725]]}, "structure_after_r2SCAN": {"cell_angstrom": [10.5, 10.5, 28.0], "elements": "O Si O O Si O O O O O O O Si Si O O Si Si O O Si O O O O O O Si Si O Si Si O Si Si Si O Si O O O Si Si O O O O O Si Si O O Si Si O O O O O O Si O O O O Si O O O O Si O O O O Hf O O Hf O O O O O O O Hf O O O O O O Hf O O O O Hf O O O Hf Hf O O Hf Hf O O O O O O O O Hf O Hf O Hf Hf O Hf O Hf O Hf O Hf Hf O Hf O O Hf O Hf Hf O O Hf O Hf Sn O O O Li O O Li Sn", "tags": "111010100010011100000100100111111011000101011111000100100001010010110010122222112211112221212122112212111122211111121222122221212111212122211211111111111", "positions_angstrom": [[2.089, 3.136, 10.0], [2.273, 7.64, 12.315], [1.183, 3.595, 12.414], [10.174, 3.996, 5.477], [4.069, 0.847, 10.965], [6.128, 1.006, 5.955], [4.478, 2.11, 9.796], [4.032, 7.667, 8.578], [0.287, 7.834, 7.793], [8.171, 8.088, 8.143], [9.247, 7.361, 18.654], [9.475, 1.37, 5.868], [5.433, 10.312, 6.849], [3.606, 3.578, 9.653], [9.88, 8.613, 10.124], [9.502, 9.908, 12.293], [9.619, 8.668, 8.543], [2.504, 10.096, 7.111], [2.319, 4.42, 5.856], [2.261, 8.677, 6.309], [0.765, 8.012, 6.249], [6.873, 7.09, 10.137], [1.303, 0.606, 6.738], [10.314, 9.224, 5.638], [8.504, 7.398, 12.12], [5.412, 8.695, 6.532], [7.575, 3.194, 5.779], [4.362, 3.203, 14.045], [2.341, 8.29, 15.253], [4.271, 4.833, 10.446], [6.9, 7.439, 11.707], [9.937, 1.008, 12.568], [10.22, 4.081, 10.07], [4.936, 7.294, 7.274], [4.461, 5.428, 11.966], [0.765, 3.158, 10.957], [6.409, 2.52, 8.081], [6.594, 1.3, 9.143], [6.242, 6.45, 7.721], [2.556, 0.757, 11.269], [8.523, 5.543, 8.701], [9.771, 8.355, 11.741], [10.264, 0.127, 6.522], [7.441, 1.061, 10.414], [4.086, 2.025, 16.742], [0.626, 7.638, 12.23], [3.1, 6.233, 12.37], [2.623, 8.507, 13.633], [9.132, 2.937, 6.186], [0.816, 5.0, 6.109], [6.099, 10.469, 8.332], [2.684, 8.219, 10.837], [6.217, 2.586, 6.456], [9.75, 4.507, 8.575], [3.276, 4.035, 14.909], [9.269, 3.171, 7.79], [0.504, 5.069, 7.707], [4.152, 6.164, 6.398], [0.719, 6.55, 5.545], [4.564, 9.918, 10.229], [3.755, 4.588, 6.628], [4.734, 4.058, 12.724], [2.544, 9.824, 8.703], [3.454, 4.271, 8.192], [1.316, 9.4, 15.942], [7.463, 6.754, 8.714], [5.221, 1.176, 12.037], [10.478, 1.664, 11.136], [3.888, 0.28, 6.708], [4.923, 3.544, 6.13], [3.515, 8.847, 9.627], [9.679, 10.195, 7.985], [4.022, 0.369, 18.662], [2.88, 2.081, 20.324], [0.154, 2.072, 20.518], [4.284, 7.322, 20.814], [2.912, 0.324, 22.275], [8.164, 0.324, 22.275], [10.454, 3.766, 16.776], [1.399, 6.973, 15.436], [0.148, 5.569, 20.523], [8.158, 3.823, 22.289], [4.022, 3.79, 18.659], [3.489, 1.881, 13.804], [6.732, 3.812, 18.34], [6.514, 5.613, 16.616], [9.531, 3.819, 20.814], [2.908, 3.821, 22.284], [0.473, 0.318, 22.333], [9.464, 5.633, 16.773], [2.872, 5.567, 20.327], [9.307, 0.469, 18.516], [8.121, 5.567, 20.328], [7.911, 5.598, 18.178], [8.131, 2.083, 20.328], [0.155, 9.067, 20.515], [6.75, 0.315, 18.608], [4.026, 5.563, 16.784], [1.622, 2.072, 21.906], [8.161, 7.32, 22.279], [1.424, 7.18, 18.149], [5.72, 7.327, 22.344], [5.238, 7.245, 17.062], [1.654, 2.812, 14.234], [6.576, 1.874, 16.726], [9.255, 3.706, 18.586], [4.284, 3.823, 20.813], [6.873, 2.075, 21.911], [5.401, 9.072, 20.522], [5.872, 3.229, 14.808], [1.467, 0.376, 18.294], [4.107, 7.244, 18.698], [6.784, 7.297, 18.47], [1.548, 4.002, 17.973], [6.735, 0.272, 14.361], [0.47, 7.32, 22.339], [5.228, 3.897, 16.955], [5.724, 0.323, 22.336], [9.536, 7.318, 20.811], [5.717, 3.823, 22.342], [7.866, 9.034, 18.224], [4.29, 0.325, 20.81], [2.909, 7.32, 22.281], [6.868, 5.572, 21.914], [5.405, 2.076, 20.521], [7.919, 2.06, 18.296], [5.397, 5.575, 20.528], [0.189, 0.302, 16.87], [2.878, 9.07, 20.326], [2.72, 5.679, 18.286], [10.498, 7.396, 16.841], [0.386, 1.187, 13.821], [1.621, 9.068, 21.906], [1.232, 2.032, 16.377], [8.13, 9.07, 20.326], [2.654, 2.054, 18.134], [0.467, 3.819, 22.34], [9.541, 0.319, 20.808], [6.871, 9.072, 21.908], [6.257, 9.078, 16.805], [10.853, 4.13, 14.958], [1.617, 5.567, 21.91], [9.313, 9.097, 16.723], [5.306, 0.32, 17.206], [7.485, 1.965, 14.931], [9.035, 2.127, 16.285], [3.757, 8.364, 16.047], [6.452, 8.933, 12.032], [1.248, 0.391, 10.157], [8.426, 1.692, 12.947], [5.778, 6.387, 12.246], [2.429, 9.106, 18.553], [6.894, 0.288, 12.364]]}, "run_times": ["melt and quench of 2 cells with the learned potential PET-MAD, 64 runs (153 atoms): 2,410 to 6,810 s each on 4 vCPUs (AMD EPYC, Intel Xeon).", "r²SCAN relaxation, 128 runs (153 atoms): 100 to 807 s each on 16 vCPUs (AMD EPYC, Intel Xeon).", "HSE06 single point, 4 runs (153 atoms): 536 to 932 s each on 16 vCPUs (AMD EPYC, Intel Xeon)."]}